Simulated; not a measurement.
{"property": "formation energy and charge levels of a defect in a 2D semiconductor or insulator", "host": "monolayer h-BN (honeycomb)", "formula": "BN", "defect": "Al on a site of N", "symbol": "Al_N", "series": ["Atoms on a site of N, in monolayer h-BN, with what is put in changing", "Monolayers with Al on the site of an anion, with the host changing"], "method": "Plane-wave PAW DFT in our DFT code, on a free-standing monolayer that repeats only in its plane, with no symmetry and no vibrations. r²SCAN+rVV10 made 75 rough relaxations in a cell of 50 sites at one k-point, from different sites, remade bonds, random moves and net spins, and from the lowest neutral shapes among 120 relaxations in the learned potential PET-MAD and in another. r²SCAN+rVV10 relaxed the lowest few at each charge in the main cell of 162 sites at Γ, and HSE06, which has no dispersion here, relaxed the lowest few of those, and each charge's shape at the next. r²SCAN+rVV10 also tried HSE06's lowest. rev-vdW-DF2 relaxed only r²SCAN+rVV10's lowest, or failing that HSE06's. Each of these three functionals has its own lattice, which is held. Forces were brought under 0.025 eV/Å. The charges from −2 to +2 were tried. The screened hybrid is a single point on HSE06's structure. It is r²SCAN with a share of exact exchange that follows the sheet's calculated screening, from 18% at short range to 100% at long range. Spin–orbit coupling is only in the values that name it, which are single points with any moment along the normal. Each listed charge's lowest state in the main cell was tested by our DFT code's search for lower electronic states. A charged cell is corrected to a lone defect by our own form of the dielectric-slab correction (after Komsa and others, Phys. Rev. X 4, 031044), with r²SCAN+rVV10's static polarisabilities and the far atoms' potentials.", "lab_check_and_known_error": "This kind missed its lab check for levels, sites and ionisation energies, and passed it for the type of doping. The levels were measured by tunnelling in Mo and W dichalcogenides on substrates, while these sheets are free, and are themselves uncertain by 0.1 to 0.35 eV. With spin–orbit shifts added, HSE06's one-electron levels missed 21 measured depths by 0.30 eV on average (14% of the gap, against a mark of 10%), mostly by being shallower, and ordered 87% of clearly different pairs rightly. Its charge transition levels missed 12 by 0.29 eV (15%), the screened hybrid's by 0.27 (14%), and both ordered only 55% rightly. HSE06 had the measured type of doping in 24 of 26 cases, and the site, shape or spin in 10 of 14, some of them measured on thicker crystals, and two hosts' ionisation energies missed by 3% on average. Before doubtful measurements were set aside those were 25 of 29, 10 of 15 and, for three hosts, 6%. No formation energy was checked against a measurement. In r²SCAN+rVV10, and mostly in Mo and W dichalcogenides, a cell about twice as large moved formation energies and levels by 0.02 eV on average (under 1% of the mean energy or gap), though a shallow carrier's can move by 0.2. In that functional VASP repeated 49 formation energies to 0.02 eV on average (0.7% of their mean size), and 99 levels to under 0.01 eV (0.3% of the gap). In 59 cases from across this kind, a search with three times the starts found an HSE06 state that was over 0.1 eV lower (4% of a typical gap) at 10 of 195 charges, by up to 0.85 eV, though at none in a Mo or W dichalcogenide.", "definitions": "A defect counts as named while its guests stay near their sites and no other atom leaves its own by most of a bond. Other defects of the same atoms, such as swaps, weren't searched in full. Charge transition levels are thermodynamic, between the lowest shapes and spins found at each charge, and include the weakly screened energy of charging a sheet in vacuum. Of the band gaps, only the screened hybrid's and G₀W₀'s have that energy too, so a level just beyond another method's edge (a negative depth) can be inside a free sheet's gap. The screened hybrid's depths can be a few tenths of an eV too large, as its gap is mostly wider than G₀W₀'s and lacks spin–orbit coupling. A substrate or a dielectric would narrow the gap, and make donors and acceptors shallower. A carrier spreads over the cell if its mean weight on the outer half of the atoms is over 60% of that on all. A charge that is only such a carrier isn't counted, and a method that doesn't hold a charge has no value for its levels. A defect that is positive at mid-gap acts as a donor, and one that is negative as an acceptor, while a neutral one may still be a deep trap. There two charges are given where a level lies within 0.1 eV, and a neutral defect's spread carrier counts as given up. The screening length is 2π times the in-plane polarisability. One-electron levels are Kohn–Sham eigenvalues above that method's valence band, aligned by the far atoms with no charge correction. They're among the ten bands on either side of the last filled one, less those that spread over the cell. Without spin or spin–orbit coupling each holds two electrons. HSE06's solid reservoirs have r²SCAN+rVV10's cells, which are scaled to its own minimum unless they hold layers, chains or molecules. In a limit that is rich in one of the host's elements, the monolayer sets the other's, and no further compound is considered. A method in which the monolayer is unstable against its elements has no such limits. Heights count from the bent sheet, and nearest atoms are in Å from the defect's middle, with z along the normal. Moments are Hirshfeld's. A small v is a vacancy.", "notes": ["The bottom of this sheet's conduction band is a weakly bound state near the vacuum level, so depths from it are less sure.", "In HSE06 and r²SCAN+rVV10 neutral Al_N is metastable, since the same atoms are lower as another defect, which is described at the end. No barrier between them was calculated, and no other neutral value is of that form.", "Al_N(-1) bends or strains the whole cell, so its energy depends on the cell's size.", "At the charge +2 the atoms ended in HSE06 as another defect than when neutral, or didn't settle, so the levels and the stable charges leave it out.", "In HSE06 the level to the charge -2 lies well inside the conduction band, and isn't listed."], "host_values": {"lattice_constants_Å": {"HSE06": [2.495], "r²SCAN+rVV10": [2.499], "rev-vdW-DF2": [2.509]}, "bonds_in_HSE06_Å": {"B–N": [1.44]}, "band_gap_eV": {"HSE06": 5.67, "screened hybrid": 7.72, "r²SCAN+rVV10": 5.21, "rev-vdW-DF2": 4.36, "r²SCAN+rVV10 with spin–orbit coupling": 5.21, "G₀W₀ from r²SCAN, on HSE06's structure": 7.34}, "valence_band_from_the_vacuum_eV": {"HSE06": -6.57, "screened hybrid": -7.85, "r²SCAN+rVV10": -6.04, "rev-vdW-DF2": -5.97, "r²SCAN+rVV10 with spin–orbit coupling": -6.04}, "static_screening_length_in_r²SCAN+rVV10_Å": 8.6, "formation_energy_eV_per_formula_unit": {"HSE06": -2.67, "r²SCAN+rVV10": -2.69, "rev-vdW-DF2": -2.55}}, "formation_energy_when_neutral_eV": {"caution": "Some of these results are doubtful; see the notes after them.", "from fcc Al and N₂ gas": {"HSE06": 9.24, "r²SCAN+rVV10": 9.36, "rev-vdW-DF2": 8.7}, "on the two limits": "They are lower bounds, since a guest's own compounds with the host's elements may form first, which can raise them by several eV.", "B-rich, with Al from fcc Al": {"HSE06": 6.58, "r²SCAN+rVV10": 6.67, "rev-vdW-DF2": 6.15}, "N-rich, with Al from fcc Al": {"HSE06": 9.24, "r²SCAN+rVV10": 9.36, "rev-vdW-DF2": 8.7}, "notes_on_the_results": {"caution": ["At the charge 0 the same atoms were 0.2 eV lower as another defect, in HSE06, which isn't counted. The defect bends or strains the whole cell, so its energies depend on the cell's size, and a substrate would change them."]}}, "charge_with_the_Fermi_level_at_mid_gap": {"HSE06": "0", "screened hybrid": "0", "r²SCAN+rVV10": "0", "rev-vdW-DF2": "0"}, "charges_stable_within_the_gap": {"HSE06": [1, 0, -1], "screened hybrid": [1, 0, -1]}, "charge_transition_levels": [{"transition": "(+1/0)", "caution": "Some of these results are doubtful; see the notes after them.", "from_the_vacuum_eV": {"HSE06": -5.13, "screened hybrid": -5.11, "r²SCAN+rVV10": -5.07, "rev-vdW-DF2": -5.25, "r²SCAN+rVV10 with spin–orbit coupling": -5.07}, "above_the_valence_band_eV": {"HSE06": 1.44, "screened hybrid": 2.74, "r²SCAN+rVV10": 0.97, "rev-vdW-DF2": 0.72, "r²SCAN+rVV10 with spin–orbit coupling": 0.97}, "below_the_conduction_band_eV": {"HSE06": 4.23, "screened hybrid": 4.98, "r²SCAN+rVV10": 4.23, "rev-vdW-DF2": 3.64, "r²SCAN+rVV10 with spin–orbit coupling": 4.23}, "notes_on_the_results": {"caution": ["At the charge 0 the same atoms were 0.2 eV lower as another defect, in HSE06, which isn't counted."]}}, {"transition": "(0/-1)", "caution": "Some of these results are doubtful; see the notes after them.", "from_the_vacuum_eV": {"HSE06": -2.1, "screened hybrid": -2.29, "r²SCAN+rVV10": -2.27, "rev-vdW-DF2": -2.3, "r²SCAN+rVV10 with spin–orbit coupling": -2.27}, "above_the_valence_band_eV": {"HSE06": 4.46, "screened hybrid": 5.55, "r²SCAN+rVV10": 3.77, "rev-vdW-DF2": 3.67, "r²SCAN+rVV10 with spin–orbit coupling": 3.77}, "below_the_conduction_band_eV": {"HSE06": 1.2, "screened hybrid": 2.17, "r²SCAN+rVV10": 1.44, "rev-vdW-DF2": 0.69, "r²SCAN+rVV10 with spin–orbit coupling": 1.44}, "notes_on_the_results": {"caution": ["At the charge 0 the same atoms were 0.2 eV lower as another defect, in HSE06, which isn't counted."]}}], "agreement_of_the_methods": "HSE06, r²SCAN+rVV10 and rev-vdW-DF2 agree on the sign of the formation energy from the elements, and span 0.66 eV, or 7% of the largest. HSE06, screened hybrid, r²SCAN+rVV10 and rev-vdW-DF2 agree on its charge at mid-gap. From the vacuum, the 4 functionals' (+1/0) levels span 0.18 eV, or 3% of HSE06's gap. From the vacuum, the 4 functionals' (0/-1) levels span 0.20 eV, or 4% of HSE06's gap.", "states": [{"charge": 1, "method": "HSE06", "net_spin_μB": 1, "structure": "One Al lies 2.05 Å along the normal from a site of N, with 1 B at 2.25 Å. From it, that site's other neighbours are 2 B at 2.57 Å. The sheet bends by 0.5 Å across the cell.", "largest_moments_μB": ["Al 0.42", "B 0.29", "N 0.06", "N 0.06"], "Bader_charges_e": ["Al +0.91"], "one_electron_levels_in_the_gap_eV": {"HSE06": ["0.23: up, filled, 41% on B, 35% on Al, 24% on N", "3.12: up, empty, 51% on B, 32% on Al, 17% on N", "3.16: up, empty, 55% on Al, 27% on B, 18% on N", "4.73: up, empty, 64% on B, 19% on Al, 17% on N", "5.54 (×2): up, empty, 58% on B, 25% on N, 18% on Al", "2.34: down, empty, 43% on Al, 41% on B, 16% on N", "3.23: down, empty, 53% on B, 30% on Al, 17% on N", "3.34: down, empty, 54% on Al, 28% on B, 18% on N", "5.12: down, empty, 70% on B, 19% on N, 12% on Al", "5.57: down, empty, 67% on B, 23% on N, 10% on Al"], "r²SCAN+rVV10 with spin–orbit coupling": ["0.10: filled", "1.69: empty", "2.33: empty", "2.45: empty", "2.50: empty", "2.56: empty", "4.01: empty", "4.47: empty", "4.84 (×2): empty", "4.91: empty", "5.05: empty", "5.09 (×2): empty", "5.13: empty", "5.19 (×2): empty"]}, "charge_correction_eV": 0.91, "nearest_atoms": ["Al 0.00 0.00 -2.32", "B -0.11 -1.38 -0.15", "B -1.26 0.59 -0.16", "B 1.43 0.83 -0.78", "N -1.19 2.04 -0.25", "N 1.17 -2.05 -0.24", "N -1.29 -2.15 -0.01", "N -2.51 -0.03 -0.02", "N 2.54 0.03 -0.46", "N 1.29 2.19 -0.46", "B 2.49 -1.40 -0.31", "B 0.03 2.86 -0.31", "B -2.55 -1.47 0.04"]}, {"charge": 0, "method": "HSE06", "net_spin_μB": 0, "structure": "One Al lies 1.89 Å along the normal from a site of N, with 3 B at 2.13 and 2.34 (×2) Å. Around a taken site of N, B–B has closed from 2.50 to 2.13 Å. The sheet bends by 0.7 Å across the cell.", "Bader_charges_e": ["Al +0.96"], "one_electron_levels_in_the_gap_eV": {"HSE06": ["0.48: filled, 39% on B, 36% on Al, 24% on N", "2.03: filled, 45% on Al, 40% on B, 16% on N", "4.29: empty, 54% on B, 32% on Al, 14% on N", "4.56: empty, 44% on Al, 36% on B, 21% on N"], "r²SCAN+rVV10 with spin–orbit coupling": ["0.41 (×2): filled", "1.82 (×2): filled", "3.58 (×2): empty", "3.66 (×2): empty", "5.16 (×2): empty"]}, "nearest_atoms": ["Al -0.02 -0.01 -2.22", "B -0.16 -1.32 -0.28", "B -1.23 0.52 -0.29", "B 1.45 0.84 -0.94", "N 1.17 -2.01 -0.39", "N -1.15 2.02 -0.39", "N -2.49 -0.04 0.09", "N -1.28 -2.14 0.09", "N 2.59 0.07 -0.49", "N 1.36 2.20 -0.49", "B 2.49 -1.35 -0.40", "B 0.07 2.83 -0.40", "B -2.53 -1.46 0.19"]}, {"charge": -1, "method": "HSE06", "net_spin_μB": 1, "structure": "One Al lies 1.77 Å along the normal and 0.07 Å sideways from a site of N, with 3 B at 2.09 (×2) and 2.23 Å. The sheet bends by 0.8 Å across the cell.", "largest_moments_μB": ["Al 0.41", "B 0.22", "B 0.08", "B 0.08"], "Bader_charges_e": ["Al +1.12"], "one_electron_levels_in_the_gap_eV": {"HSE06": ["0.45: up, filled, 85% on N, 15% on B", "2.71: up, filled, 56% on B, 24% on Al, 20% on N", "2.83: up, filled, 49% on Al, 40% on B, 12% on N", "3.15: up, filled, 46% on B, 36% on Al, 18% on N", "0.47: down, filled, 85% on N, 15% on B", "2.99: down, filled, 56% on B, 26% on Al, 19% on N", "3.06: down, filled, 47% on Al, 42% on B, 11% on N", "5.11: down, empty, 46% on B, 38% on Al, 15% on N"], "r²SCAN+rVV10 with spin–orbit coupling": ["0.47 (×2): filled", "2.52: filled", "2.60: filled", "2.72: filled", "2.82: filled", "2.86: filled", "4.39: empty", "5.19: empty"]}, "charge_correction_eV": 0.98, "nearest_atoms": ["Al 0.00 0.03 2.49", "B 0.00 -1.47 0.84", "B -1.41 0.70 1.10", "B 1.41 0.70 1.10", "N 1.25 -2.17 0.52", "N -1.25 -2.17 0.52", "N -1.27 2.11 0.64", "N 1.27 2.11 0.64", "N -2.56 -0.03 0.57", "N 2.56 -0.03 0.58", "B 0.00 2.80 0.57", "B 2.51 -1.46 0.47", "B -2.51 -1.46 0.46"], "next_states_found": [{"higher_by_eV": {"HSE06": 0.03}, "net_spin_μB": 1, "structure": "One Al lies 1.62 Å along the normal from a site of N, with 3 B at 2.08 Å. The sheet bends by 1.0 Å across the cell."}, {"higher_by_eV": {"HSE06": 0.25}, "net_spin_μB": 1, "structure": "One Al lies 2.06 Å along the normal and 0.15 Å sideways from a site of N, with 1 B at 2.17 Å. From it, that site's other neighbours are 2 B at 2.46 Å. Of the host's atoms, these have drawn together: B–B from 2.50 to 1.89 Å. The sheet bends by 0.7 Å across the cell."}]}], "lowest_neutral_shapes_of_the_search": [{"method": "r²SCAN+rVV10, roughly, in the small cell", "above_the_lowest_eV": 0.0, "net_spin_μB": 0, "structure": "One Al lies 1.87 Å along the normal from a site of N, with 3 B at 2.12 and 2.33 (×2) Å. Around a taken site of N, B–B has closed from 2.50 to 2.19 Å. The sheet bends by 0.5 Å across the cell."}, {"method": "r²SCAN+rVV10, roughly, in the small cell", "above_the_lowest_eV": 0.91, "net_spin_μB": 0, "structure": "One Al lies 1.43 Å along the normal from a site of N, with 3 B at 2.05 Å. The sheet bends by 0.8 Å across the cell."}], "the_same_neutral_atoms_as_another_defect": {"lower_by_eV": {"HSE06": 0.19, "r²SCAN+rVV10": 0.38}, "method": "HSE06", "net_spin_μB": 0, "structure": "One B lies 0.99 Å along the normal and 0.45 Å sideways from a site of N, with 2 B at 1.61 Å and 1 Al at 2.11 Å. One Al lies 0.31 Å along the normal and 0.38 Å sideways from a site of B, with 2 N at 1.76 Å and 3 B at 2.11 and 2.44 (×2) Å. Those two sites are 1.44 Å apart. The sheet bends by 0.8 Å across the cell."}, "run_times": ["r²SCAN+rVV10 single point in our DFT code (50 atoms): 9 s on 4 vCPUs (AMD EPYC).", "r²SCAN+rVV10 rough relaxations of the search, up to eight in turn, in our DFT code, 15 runs (50 atoms): 58 to 2,652 s each on 4 vCPUs (AMD EPYC, Intel Xeon).", "relaxations with a learned potential, and not DFT (50 atoms): 59 s on one shared H100.", "relaxations with the learned potential PET-MAD, and not DFT (50 atoms): 550 s on 16 vCPUs (AMD EPYC).", "r²SCAN+rVV10 single point in our DFT code, 7 runs (162 atoms): 26 to 67 s each on 16 vCPUs (AMD EPYC).", "r²SCAN+rVV10 relaxation in our DFT code, 13 runs (162 atoms): 84 to 713 s each on 16 vCPUs (AMD EPYC).", "HSE06 single point in our DFT code (162 atoms): 16 s on one H200.", "HSE06 relaxation in our DFT code, 13 runs (162 atoms): 15 to 57 s each on one H200.", "HSE06 relaxation in our DFT code (162 atoms): 51 s on one H100.", "r²SCAN+rVV10 search for a lower electronic state in our DFT code, 7 runs (162 atoms): 103 to 368 s each on 16 vCPUs (AMD EPYC, Intel Xeon).", "HSE06 search for a lower electronic state in our DFT code, 6 runs (162 atoms): 27 to 55 s each on one H200.", "screened hybrid single point in our DFT code (162 atoms): 33 s on one H200.", "screened hybrid single point with a search for a lower electronic state in our DFT code, 4 runs (162 atoms): 32 to 98 s each on one H200.", "rev-vdW-DF2 single point in our DFT code (162 atoms): 27 s on 16 vCPUs (AMD EPYC).", "rev-vdW-DF2 relaxation with a search for a lower electronic state in our DFT code, 5 runs (162 atoms): 74 to 197 s each on 16 vCPUs (AMD EPYC).", "r²SCAN+rVV10 spin–orbit single point in our DFT code (162 atoms): 14 s on one H200.", "r²SCAN+rVV10 spin–orbit single point with a search for a lower electronic state in our DFT code, 5 runs (162 atoms): 10 to 26 s each on one H200.", "HSE06 search for a lower electronic state in our DFT code (162 atoms): 969 s on 32 vCPUs (AMD EPYC).", "screened hybrid single point with a search for a lower electronic state in our DFT code (162 atoms): 68 s on one H100."]}